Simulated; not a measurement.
{"formula": "Zr6PdAu5", "space_group": "C2/m", "property": "electric field gradients and quadrupole couplings", "method": {"name": "r²SCAN", "program": "our DFT code", "known_error": "These runs use our DFT code's usual PAW data, as the ground state did."}, "notes": ["The gradients are for atoms at rest. Vzz is the tensor's principal value of largest size. A coupling is the size of eQVzz/h, for the isotope's tabulated quadrupole moment Q (Stone, IAEA, INDC(NDS)-0833, 2021). A site's number counts its element's sites in the structure's order.", "Spin–orbit coupling is left out, which can move the gradients at and beside Au. In our tests it moved some heavy elements' by next to nothing, and Bi's in Bi₂Se₃ by over half.", "The gradients are those of the magnetic state, whose order, uneven filling of the orbitals or slight distortion can give a site a gradient or an asymmetry that the structure's symmetry forbids. Where it makes a site's atoms differ, the largest is given. An NQR line leaves out the hyperfine field of that order, which would split it.", "The remaining notes are on the crystal's structure and ground state.", "r²SCAN can give a metal moments that are too large, or that the real one lacks, and can choose the wrong order."], "caution": "Some of these results are doubtful; see the notes after them.", "structure": {"cell": {"a": 14.744, "b": 6.525, "c": 5.032, "beta": 104.58}, "sites": [["Zr", "4g", 0, 0.2484, 0], ["Zr", "8j", 0.167, 0.2487, 0.7344], ["Pd", "2c", 0, 0, 0.5], ["Au", "2d", 0, 0.5, 0.5], ["Au", "4i", 0.1642, 0, 0.2546], ["Au", "4i", 0.333, 0, 0.7447]], "relaxed_in": "r²SCAN", "starting_structure": "a calculated one from the Alexandria database"}, "values": {"sites": {"Zr1": {"Vzz_1e21_V_per_m2": 2.64, "asymmetry": 0.13, "isotope": "91Zr", "quadrupole_coupling_size_MHz": 11.3, "highest_NQR_line_MHz": 3.36}, "Zr2": {"Vzz_1e21_V_per_m2": 1.18, "asymmetry": 0.34, "isotope": "91Zr", "quadrupole_coupling_size_MHz": 5.01, "highest_NQR_line_MHz": 1.47}, "Pd": {"Vzz_1e21_V_per_m2": 3.09, "asymmetry": 0.7, "isotope": "105Pd", "quadrupole_coupling_size_MHz": 49.4, "highest_NQR_line_MHz": 13.7}, "Au1": {"Vzz_1e21_V_per_m2": -15.6, "asymmetry": 0.82, "Vzz_axis": "at 51° to its shortest bond (to Zr)", "isotope": "197Au", "quadrupole_coupling_size_MHz": 207, "highest_NQR_line_MHz": 115}, "Au2": {"Vzz_1e21_V_per_m2": 12.3, "asymmetry": 0.1, "Vzz_axis": "along b", "isotope": "197Au", "quadrupole_coupling_size_MHz": 162, "highest_NQR_line_MHz": 81.3}, "Au3": {"Vzz_1e21_V_per_m2": -9.43, "asymmetry": 0.84, "Vzz_axis": "at 48° to its shortest bond (to Zr)", "isotope": "197Au", "quadrupole_coupling_size_MHz": 125, "highest_NQR_line_MHz": 69.2}}}, "ground_state": {"method": "r²SCAN", "program": "our DFT code", "energy_above_hull_meV_per_atom": 64, "magnetic_order": "antiferromagnetic"}, "notes_on_the_results": {"notes": ["By Löwdin's projections in our DFT code, Au1's d orbitals hold 9.53 electrons, and dxy + dx²−y² − (dxz + dyz)/2 − dz² is +0.03, with z along the axis of Vzz; Au2's d orbitals hold 9.52 electrons, and dxy + dx²−y² − (dxz + dyz)/2 − dz² is −0.04, with z along the axis of Vzz; Au3's d orbitals hold 9.53 electrons, and dxy + dx²−y² − (dxz + dyz)/2 − dz² is +0.01, with z along the axis of Vzz. These counts move charge from anions to cations, so they compare only between sites with like neighbours, and to about 0.03 electron. A positive imbalance makes Vzz more positive, but uneven p orbitals, which aren't counted, often outweigh it.", "The gradient at Pd is what is left of large parts that cancel. In our repeats of gradients over 0.3 × 10²¹ V/m² that passed our other checks, our DFT code's and VASP's sizes differed by over a quarter at 3 of 36 sites of Pd.", "The gradient at Au1, Au2 and Au3 is less sure than the known error says. Those of linear gold(I) were 11 to 38% too small, and those of square-planar gold(III) up to 1.9 mm/s off, most of all where the measured one is near zero.", "At Zr1, Zr2 and Pd, a coarser mesh of k-points may change the gradient by up to a quarter, or by 0.04 × 10²¹ V/m² where it is small.", "Where the asymmetry is near 1, Vzz's sign and axis say little."]}, "run_times": {"this_property": ["Our DFT code, r²SCAN single point with electric field gradients (24 atoms, 480 k-points, spin-polarised): 7.6 min on 16 vCPUs (Intel Xeon).", "Our DFT code, r²SCAN single point with electric field gradients on a coarser k-mesh as a check (24 atoms, 200 k-points, spin-polarised): 3.3 min on 16 vCPUs (Intel Xeon).", "Our DFT code, r²SCAN single point (24 atoms, 240 k-points, spin-polarised): 6.1 min on 16 vCPUs (Intel Xeon).", "Together these used 4.5 vCPU-hours."]}}